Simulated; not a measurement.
{"formula": "RbLiScF5", "space_group": "C2/c", "property": "Bader charges", "method": {"name": "r²SCAN, with Bader's analysis of the density", "program": "our DFT code", "known_error": "In our tests on over 100 crystals, our DFT code's and VASP's mean charges of an element differed by 0.01 e in the median, and by about 0.3 e at most, in perchlorates, where our DFT code's match a calculation with all the electrons."}, "notes": ["A Bader charge is not an oxidation state: in a salt it's usually smaller, and in an alloy it also counts how the atoms share the space.", "Our own script averages the atoms' charges, and gives any maximum of the density on a bond between two like atoms of a non-metal or metalloid to those atoms.", "The remaining notes are on the crystal's structure and ground state.", "The gap of a halide in r²SCAN is typically 25 to 35% too narrow, by our tests."], "values": {"mean_charges_e": {"Rb": 0.91, "Li": 0.92, "Sc": 2.25, "F": -0.82}, "mean_basin_volumes_Å3": {"Rb": 25.5, "Li": 3.3, "Sc": 8.1, "F": 17.4}}, "structure": {"cell": {"a": 7.265, "b": 9.738, "c": 7.812, "beta": 113.94}, "sites": [["Rb", "4e", 0, 0.3359, 0.25], ["Li", "4e", 0, 0.6908, 0.25], ["Sc", "4a", 0, 0, 0], ["F", "4e", 0, 0.0562, 0.25], ["F", "8f", 0.0855, 0.1911, 0.6007], ["F", "8f", 0.2135, 0.431, 0.9026]], "relaxed_in": "r²SCAN", "starting_structure": "a calculated one from the Alexandria database"}, "ground_state": {"method": "r²SCAN", "program": "our DFT code", "energy_above_hull_meV_per_atom": 28, "magnetic_order": "none"}, "run_times": {"this_property": ["Our DFT code, r²SCAN single point with Bader charges (16 atoms, 180 k-points): 11 s on 16 vCPUs (Intel Xeon)."]}}